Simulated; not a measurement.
{"formula": "KGaH4", "space_group": "P4_2/nmc", "property": "effective masses", "method": {"name": "r²SCAN without spin–orbit coupling or phonons, as the bare bands' conductivity masses, averaged over each edge's carriers at 300 K", "program": "The DFT code and BoltzTraP2 26.3.1", "known_error": "In our tests against HSE06 with spin–orbit coupling, r²SCAN's mean masses were 8% off for the electrons of 12 semiconductors and 13% off for the holes of nine, which were mostly too light."}, "notes": ["A carrier's mass is the harmonic mean over directions.", "The distance to the next band is the least at one k-point, among the states within 0.1 eV of the edge.", "Spin–orbit coupling splits a degenerate valence top, and can make the holes' density-of-states mass lighter.", "Coordinates of k are in the reciprocal axes of the conventional cell.", "The remaining notes are on the crystal's structure and ground state.", "The gap in r²SCAN is typically 20 to 30% too narrow, by our tests."], "values": {"electron_mass_mₑ": 0.5, "electron_masses_by_direction_mₑ": {"in the ab plane": 0.46, "along c": 0.63}, "electron_density_of_states_mass_mₑ": 0.8, "effective_density_of_conduction_states_at_300_K_per_cm3": 1.8e+19, "conduction_bottom_at": "near k = (0, 0, 0.35)", "distance_to_the_next_conduction_band_eV": 0.03, "hole_mass_mₑ": 2.3, "hole_masses_by_direction_mₑ": {"in the ab plane": 1.6, "along c": 9.0}, "hole_density_of_states_mass_mₑ": 3.9, "effective_density_of_valence_states_at_300_K_per_cm3": 1.9e+20, "valence_top_at": "Γ", "distance_to_the_next_valence_band_eV": 0.0}, "structure": {"origin_choice": 2, "cell": {"a": 5.157, "c": 7.016}, "sites": [["K", "2a", 0.75, 0.25, 0.75], ["Ga", "2b", 0.75, 0.25, 0.25], ["H", "8g", 0.25, 0.0003, 0.6195]], "relaxed_in": "r²SCAN", "starting_structure": "a calculated one from the Alexandria database"}, "ground_state": {"method": "r²SCAN", "program": "dft", "energy_above_hull_meV_per_atom": 12, "magnetic_order": "none"}, "notes_on_the_results": {"notes": ["Two bands meet at the valence top, to within 5 meV.", "The remaining notes are on the crystal's structure and ground state.", "The crystal lies 12 meV per atom above another structure of this formula, a measured one (COD 1534795) in space group Pnma."]}, "run_times": {"this_property": ["r²SCAN single point with band energies (12 atoms, 64 k-points, bands at 39 k-points): 12 s on 4 vCPUs (Intel Xeon).", "r²SCAN single point with band energies, 5 runs (12 atoms, 64 k-points): from 6 s (bands at 247 k-points) to 12 s (bands at 156 k-points) on 16 vCPUs (Intel Xeon), summing to 50 s.", "BoltzTraP2, band interpolation and Boltzmann transport (12 atoms, 5 bands, 587 irreducible k-points): 16 s on 4 vCPUs (Intel Xeon).", "Together these used 15 vCPU-minutes."]}}